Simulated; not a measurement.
{"formula": "Ti3Co2Pd2As4", "space_group": "Pm", "property": "relaxed structure and formation energy", "method": {"name": "r²SCAN", "program": "dft", "known_error": "On magnetic metals in our tests, it missed measured formation enthalpies by 0.08 eV per atom and volumes by 2% on average. Its competing phases and elements may have used any of our builds. Put on one zero, their energies agreed within 0.13 meV per atom in nine of ten, but about one magnetic run in fifty ended in another state."}, "notes": ["A learned potential took the relaxation's first steps, and DFT finished it. No distortion of lower symmetry was looked for, except any that an order of spins or orbitals brings, so the crystal may be unstable against one.", "The hull is built from a list of measured and predicted phases of these elements, in the same method. Most of those were relaxed by a learned potential and then loosely by DFT, which in a few left the potential's cell as it was.", "In our tests the cohesive energies of 22 transition metals missed by 0.4 eV per atom on average, and a compound carries its elements' errors in proportion.", "The states at the Fermi level are averaged over about 0.1 eV.", "A label such as Ti1 counts that element's sites, in the structure's order.", "Our list of phases has no other structure of this formula, so none was compared.", "r²SCAN puts the magnetic metals Cr, Fe and Co too low in energy beside many of their compounds, so one that has been made can seem unstable, most of all where that element is among its competing phases. In our tests, the formation energies of CoSb, Co₂P, Zr₂Co, HfCo₂, FeGe, FeSi and Cr₃Si lay about 0.1 to 0.2 eV per atom above measured ones, but those of Pt's alloys with Cr or Fe (CrPt₃, FePt, FePt₃ and Fe₃Pt) lay about as far below.", "r²SCAN can give a metal moments that are too large, or that the real one lacks, and can choose the wrong order."], "caution": "Some of these results are doubtful; see the notes after them.", "values": {"formation_energy_eV_per_atom": -0.681, "energy_above_hull_meV_per_atom": 82, "cohesive_energy_eV_per_atom": 4.61, "band_gap_eV": 0.0, "states_at_fermi_level_per_eV_per_atom": 0.57, "unenhanced_sommerfeld_coefficient_mJ_per_K2_per_mol_of_atoms": 1.33, "density_g_per_cm3": 7.54, "volume_Å3_per_atom": 15.5, "magnetic_order": "ferromagnetic", "kind_of_order_is_decided_in_this_method": false, "net_moment_μB_per_formula_unit": 1.38, "dimensions_of_bonding": 3, "is_polar": true, "nearest_neighbours_Å": {"Co–As": 2.28, "Pd–As": 2.43, "Ti–As": 2.52}, "neighbours": {"Ti1": "5 As (1 at 2.52, 2 at 2.63 and 2 at 2.70 Å), 3 Pd (1 at 2.88 and 2 at 2.89 Å), 3 Co (1 at 3.00 and 2 at 3.03 Å) and 2 Ti at 3.25 and 3.30 Å", "Ti2": "5 As (2 at 2.61, 1 at 2.74 and 2 at 2.85 Å), 3 Co (1 at 2.67 and 2 at 2.77 Å), 3 Pd (2 at 2.83 and 1 at 3.12 Å) and 4 Ti (1 at 3.25, 1 at 3.30 and 2 at 3.42 Å) [1 more As at 3.42 Å]", "Ti3": "5 As (2 at 2.59, 2 at 2.73 and 1 at 2.74 Å), 3 Co (1 at 2.67 and 2 at 2.76 Å), 3 Pd (2 at 2.93 and 1 at 3.04 Å) and 2 Ti at 3.42 Å [1 more As at 3.27 Å]", "Co1": "4 As (2 at 2.28, 1 at 2.32 and 1 at 2.35 Å), 2 Co at 2.59 Å and 4 Ti (1 at 2.67, 2 at 2.76 and 1 at 3.00 Å) [CoAs₄ tetrahedron, angles 101 to 114°]", "Co2": "4 As (1 at 2.32, 2 at 2.34 and 1 at 2.39 Å), 2 Co at 2.59 Å and 5 Ti (1 at 2.67, 2 at 2.77 and 2 at 3.03 Å) [CoAs₄ tetrahedron, angles 105 to 112°]", "Pd1": "4 As (1 at 2.43, 2 at 2.51 and 1 at 2.58 Å), 2 Pd at 2.84 Å and 4 Ti (1 at 2.88, 2 at 2.93 and 1 at 3.12 Å) [PdAs₄ tetrahedron, angles 93 to 119°]", "Pd2": "4 As (2 at 2.51, 1 at 2.54 and 1 at 2.68 Å), 5 Ti (2 at 2.83, 2 at 2.89 and 1 at 3.04 Å) and 2 Pd at 2.84 Å", "As1": "1 Co at 2.32 Å, 3 Pd (2 at 2.51 and 1 at 2.58 Å) and 3 Ti (2 at 2.59 and 1 at 2.74 Å)", "As2": "3 Co (2 at 2.34 and 1 at 2.35 Å), 1 Pd at 2.43 Å and 3 Ti (1 at 2.52 and 2 at 2.73 Å)", "As3": "3 Co (2 at 2.28 and 1 at 2.39 Å), 1 Pd at 2.54 Å and 4 Ti (2 at 2.63 and 2 at 2.85 Å)", "As4": "1 Co at 2.32 Å, 3 Pd (2 at 2.51 and 1 at 2.68 Å) and 5 Ti (2 at 2.61, 2 at 2.70 and 1 at 2.74 Å)"}, "shortest_distances_of_other_pairs_Å": {"Co–Pd": 3.93}, "lowest_mixture_of_other_formulas": [{"formula": "TiCoAs", "space_group": "F-43m", "share_of_atoms": 0.545, "formation_energy_eV_per_atom": -0.859, "structure_is_by_analogy": true}, {"formula": "Pd7As3", "space_group": "R-3", "share_of_atoms": 0.248, "formation_energy_eV_per_atom": -0.376, "structure_is_by_analogy": true}, {"formula": "TiAs", "space_group": "P6_3/mmc", "share_of_atoms": 0.182, "formation_energy_eV_per_atom": -1.06, "structure_is_from": "the Materials Project"}, {"formula": "PdAs2", "space_group": "Pa-3", "share_of_atoms": 0.025, "formation_energy_eV_per_atom": -0.345, "structure_is_from": "the Materials Project"}], "energy_above_that_mixture_meV_per_atom": 82}, "structure": {"cell": {"a": 6.287, "b": 3.773, "c": 7.191, "beta": 91.36}, "sites": [["Ti", "1a", 0, 0, 0], ["Ti", "1a", 0.4928, 0, 0.8713], ["Ti", "1b", 0.5562, 0.5, 0.4798], ["Co", "1a", 0.4028, 0, 0.2316], ["Co", "1b", 0.6527, 0.5, 0.1202], ["Pd", "1a", 0.8827, 0, 0.6108], ["Pd", "1b", 0.1869, 0.5, 0.746], ["As", "1a", 0.2815, 0, 0.5336], ["As", "1a", 0.7726, 0, 0.2846], ["As", "1b", 0.2736, 0.5, 0.0926], ["As", "1b", 0.7704, 0.5, 0.8169]], "relaxed_in": "r²SCAN", "before_relaxation": {"source": "a calculated one from the Open Quantum Materials Database", "space_group": "Pm", "cell": {"a": 6.258, "b": 3.805, "c": 7.257, "beta": 91.33}, "sites": [["Ti", "1a", 0, 0, 0], ["Ti", "1a", 0.4955, 0, 0.8726], ["Ti", "1b", 0.5571, 0.5, 0.4801], ["Co", "1a", 0.4034, 0, 0.2309], ["Co", "1b", 0.6556, 0.5, 0.124], ["Pd", "1a", 0.8802, 0, 0.6121], ["Pd", "1b", 0.1909, 0.5, 0.7478], ["As", "1a", 0.2822, 0, 0.5339], ["As", "1a", 0.7775, 0, 0.2852], ["As", "1b", 0.272, 0.5, 0.0971], ["As", "1b", 0.7721, 0.5, 0.8197]]}}, "notes_on_the_results": {"notes": ["Through its 5 As, Ti1 shares edges with 4 Ti, 3 Co and 3 Pd, and corners with 8 Ti (Ti–As–Ti 131 to 142°), 5 Co and 3 Pd. Through its 5 As, Ti2 shares edges with 6 Ti, 3 Co and 3 Pd, and corners with 4 Ti (Ti–As–Ti 131 to 142°), 3 Co and 5 Pd. Through its 5 As, Ti3 shares edges with 4 Ti, 3 Co and 3 Pd, and corners with 4 Ti (Ti–As–Ti 133 to 136°), 3 Co and 5 Pd. Through its 4 As, Co1 shares edges with 4 Ti and 2 Co, and corners with 6 Ti, 2 Co (Co–As–Co 112°) and 6 Pd. Through its 4 As, Co2 shares edges with 5 Ti and 2 Co, and corners with 5 Ti, 2 Co (Co–As–Co 107°) and 6 Pd. Through its 4 As, Pd1 shares edges with 4 Ti and 2 Pd, and corners with 8 Ti, 6 Co and 2 Pd (Pd–As–Pd 97°). Through its 4 As, Pd2 shares edges with 5 Ti and 2 Pd, and corners with 5 Ti, 6 Co and 2 Pd (Pd–As–Pd 98°).", "The formation energy is relative to ω-Ti (lower in r²SCAN than its usual form), ferromagnetic fcc Co (lower in r²SCAN than its usual form), fcc Pd (ferromagnetic in r²SCAN, unlike the real metal; the moments lower that metal by about 10 meV per Pd atom) and black As (not its usual form).", "The magnetic order is undecided, since the lowest states are too close to rank with confidence."]}, "run_times": {"relaxation_and_ground_state": ["The learned potential PET-OMat, first guess at the structure, which DFT may not use (11 atoms): 12 s on 4 vCPUs (AMD EPYC).", "r²SCAN single point, 2 runs (11 atoms): 27 s (48 k-points, spin-polarised) and 33 s (280 k-points, light settings) on 4 vCPUs (AMD EPYC).", "r²SCAN single point, 16 runs (spin-polarised): from 19 s (11 atoms, 288 k-points, light settings) to 2.5 min (22 atoms, 147 k-points, light settings) on 16 vCPUs (AMD EPYC), summing to 15 min.", "r²SCAN relaxation, 2 runs (spin-polarised): 48 s (11 atoms, 216 k-points, 6 steps) and 60 s (22 atoms, 112 k-points, 4 steps) on 16 vCPUs (AMD EPYC).", "r²SCAN single point, 2 runs (spin-polarised, light settings): 3.0 min (22 atoms, 144 k-points) and 4.9 min (11 atoms, 280 k-points) on 16 vCPUs (AMD EPYC).", "r²SCAN single point with band energies (11 atoms, 512 k-points, bands at 378 k-points, spin-polarised): 93 s on 16 vCPUs (AMD EPYC).", "Together these used 7.0 vCPU-hours."]}}